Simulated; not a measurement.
{"series": "Adatoms on bare MgO(100)", "what_changes": "the adatom", "about": "These values are gathered from the members' own records, and the series may have further members that aren't given here. A pair of members is compared in the methods that have both. The methods disagree on it if two put it in opposite orders, each by more than any stated margin, and it's otherwise too close to tell if one is within that margin. Signs are counted likewise. A percentage is null where the mean size is within the margin. Agreement between methods doesn't show that they're right.", "quantities": [{"quantity": "barrier for hopping, in the easiest direction, in eV", "methods_and_checks": ["Plane-wave PAW in the DFT code. Sites and paths were searched on a learned potential that was corrected to each member's first method, and were converged in every semilocal one, while any hybrid's values are single points. A barrier for hopping is the highest saddle on the lowest route that was found from the adatom's lowest site to a copy of it, less that site's energy. On flat faces, mostly of metals, r²SCAN+rVV10's barriers have a median error of 26% against 87 measurements, which misses our mark of 20%. Only 9 of them weren't on metals."], "members": [{"member": "H", "note": "Its own record lists a doubt.", "r²SCAN+rVV10": 0.322, "rev-vdW-DF2": 0.446, "PBEsol": 0.543, "HSE06": 0.423}, {"member": "B", "r²SCAN+rVV10": 1.306, "rev-vdW-DF2": 1.228, "PBEsol": 1.219, "HSE06": 1.38}, {"member": "C", "note": "Its own record lists a doubt.", "r²SCAN+rVV10": 1.514, "rev-vdW-DF2": 1.152, "PBEsol": 1.159, "HSE06": 1.479}, {"member": "N", "note": "Its own record lists a doubt.", "r²SCAN+rVV10": 0.751, "rev-vdW-DF2": 0.956, "PBEsol": 1.272, "HSE06": 0.862}, {"member": "F"}, {"member": "Na", "r²SCAN+rVV10": 0.151, "rev-vdW-DF2": 0.117, "PBEsol": 0.139, "HSE06": 0.121}, {"member": "Mg", "r²SCAN+rVV10": 0.305, "rev-vdW-DF2": 0.166, "PBEsol": 0.265, "HSE06": 0.207}, {"member": "Al", "r²SCAN+rVV10": 0.468, "rev-vdW-DF2": 0.379, "PBEsol": 0.374, "HSE06": 0.441}, {"member": "Si", "note": "Its own record lists a doubt.", "r²SCAN+rVV10": 1.045, "rev-vdW-DF2": 0.754, "PBEsol": 0.702, "HSE06": 0.911}, {"member": "P", "PBEsol": 1.201}, {"member": "Cl", "r²SCAN+rVV10": 0.324, "rev-vdW-DF2": 0.202, "PBEsol": 0.226, "HSE06": 0.52}, {"member": "Ti", "r²SCAN+rVV10": 0.625, "rev-vdW-DF2": 0.672, "PBEsol": 0.71, "HSE06": 0.646}, {"member": "V", "note": "Its own record lists a doubt.", "r²SCAN+rVV10": 0.397, "rev-vdW-DF2": 0.459, "PBEsol": 0.516, "HSE06": 0.451}, {"member": "Cr", "r²SCAN+rVV10": 0.221, "rev-vdW-DF2": 0.203, "PBEsol": 0.245, "HSE06": 0.205}, {"member": "Mn", "r²SCAN+rVV10": 0.529, "rev-vdW-DF2": 0.51, "PBEsol": 0.519, "HSE06": 0.59}, {"member": "Fe", "r²SCAN+rVV10": 0.838, "rev-vdW-DF2": 0.724, "PBEsol": 0.708, "HSE06": 0.839}, {"member": "Co", "r²SCAN+rVV10": 0.637, "rev-vdW-DF2": 0.541, "PBEsol": 0.546, "HSE06": 0.622}, {"member": "Ni", "note": "Its own record lists a doubt.", "r²SCAN+rVV10": 0.337, "rev-vdW-DF2": 0.801, "HSE06": 0.267}, {"member": "Cu", "r²SCAN+rVV10": 0.578, "rev-vdW-DF2": 0.474, "PBEsol": 0.528, "HSE06": 0.48}, {"member": "Zn", "note": "Its own record lists a doubt.", "r²SCAN+rVV10": 0.061, "rev-vdW-DF2": 0.007, "PBEsol": 0.035}, {"member": "Ga", "note": "Its own record lists a doubt.", "r²SCAN+rVV10": 0.117, "rev-vdW-DF2": 0.067, "PBEsol": 0.071, "HSE06": 0.11}, {"member": "Ge", "note": "Its own record lists a doubt.", "r²SCAN+rVV10": 0.826, "rev-vdW-DF2": 0.598, "PBEsol": 0.578, "HSE06": 0.737}, {"member": "Y", "note": "Its own record lists a doubt.", "r²SCAN+rVV10": 0.722, "rev-vdW-DF2": 0.714, "PBEsol": 0.713, "HSE06": 0.753}, {"member": "Zr", "note": "Its own record lists a doubt.", "r²SCAN+rVV10": 0.651, "rev-vdW-DF2": 0.657, "PBEsol": 0.7, "HSE06": 0.662}, {"member": "Nb", "r²SCAN+rVV10": 0.552, "rev-vdW-DF2": 0.597, "PBEsol": 0.618, "HSE06": 0.574}, {"member": "Mo", "r²SCAN+rVV10": 0.15, "rev-vdW-DF2": 0.141, "PBEsol": 0.18, "HSE06": 0.144}, {"member": "Ru", "note": "Its own record lists a doubt.", "r²SCAN+rVV10": 0.307, "rev-vdW-DF2": 0.563, "PBEsol": 0.568, "HSE06": 0.257}, {"member": "Rh", "r²SCAN+rVV10": 0.139, "rev-vdW-DF2": 0.138, "PBEsol": 0.128, "HSE06": 0.13}, {"member": "Ag", "r²SCAN+rVV10": 0.157, "rev-vdW-DF2": 0.122, "PBEsol": 0.149, "HSE06": 0.138}, {"member": "In", "note": "Its own record lists a doubt.", "r²SCAN+rVV10": 0.042, "rev-vdW-DF2": 0.025, "PBEsol": 0.019, "HSE06": 0.046}, {"member": "Sn", "note": "Its own record lists a doubt.", "r²SCAN+rVV10": 0.762, "rev-vdW-DF2": 0.579, "PBEsol": 0.561, "HSE06": 0.726}, {"member": "Sb", "note": "Its own record lists a doubt.", "r²SCAN+rVV10": 0.37, "rev-vdW-DF2": 0.392, "PBEsol": 0.529}, {"member": "Hf", "note": "Its own record lists a doubt.", "r²SCAN+rVV10": 0.845, "rev-vdW-DF2": 0.794, "PBEsol": 0.785, "HSE06": 0.753}, {"member": "Ta", "note": "Its own record lists a doubt.", "r²SCAN+rVV10": 0.55, "rev-vdW-DF2": 0.7, "PBEsol": 0.718, "HSE06": 0.672}, {"member": "W", "note": "Its own record lists a doubt.", "r²SCAN+rVV10": 0.739, "rev-vdW-DF2": 1.091, "PBEsol": 1.097, "HSE06": 0.822}, {"member": "Re", "note": "Its own record lists a doubt.", "r²SCAN+rVV10": 0.473, "rev-vdW-DF2": 0.548, "PBEsol": 0.674, "HSE06": 0.324}, {"member": "Os", "note": "Its own record lists a doubt.", "r²SCAN+rVV10": 0.571, "rev-vdW-DF2": 0.524, "PBEsol": 0.645, "HSE06": 0.565}, {"member": "Ir", "note": "Its own record lists a doubt.", "r²SCAN+rVV10": 0.57, "rev-vdW-DF2": 0.81, "PBEsol": 0.661, "HSE06": 0.649}, {"member": "Pt", "rev-vdW-DF2": 0.968, "PBEsol": 1.009}, {"member": "Au", "r²SCAN+rVV10": 0.378, "rev-vdW-DF2": 0.263, "PBEsol": 0.308, "HSE06": 0.317}, {"member": "Pb", "note": "Its own record lists a doubt.", "rev-vdW-DF2": 0.505}, {"member": "Bi", "note": "Its own record lists a doubt.", "r²SCAN+rVV10": 0.079, "rev-vdW-DF2": 0.225, "HSE06": 0.056}]}, {"quantity": "adsorption energy, in eV", "methods_and_checks": ["Plane-wave PAW in the DFT code. Sites and paths were searched on a learned potential that was corrected to each member's first method, and were converged in every semilocal one, while any hybrid's values are single points. An adsorption energy is from the clean slab and the free atom, and is negative where the atom binds. Against 26 measured adsorption energies of metal atoms, nearly all on metals, r²SCAN+rVV10's median error is 26% (0.53 eV; always guessing the measured median gives 15%), and it binds too strongly in 21. That misses our mark of 10%."], "members": [{"member": "H", "note": "Its own record lists a doubt.", "r²SCAN+rVV10": -0.587, "rev-vdW-DF2": -0.739, "PBEsol": -0.742, "HSE06+D3(BJ)": -0.528}, {"member": "B", "r²SCAN+rVV10": -2.682, "rev-vdW-DF2": -2.513, "PBEsol": -2.838, "HSE06+D3(BJ)": -2.695}, {"member": "C", "note": "Its own record lists a doubt.", "r²SCAN+rVV10": -2.803, "rev-vdW-DF2": -2.721, "PBEsol": -3.092, "HSE06+D3(BJ)": -2.778}, {"member": "N", "note": "Its own record lists a doubt.", "r²SCAN+rVV10": -0.924, "rev-vdW-DF2": -1.189, "PBEsol": -1.491, "HSE06+D3(BJ)": -0.986}, {"member": "O", "r²SCAN+rVV10": -2.156, "rev-vdW-DF2": -2.442, "PBEsol": -2.716}, {"member": "F", "r²SCAN+rVV10": -2.135, "rev-vdW-DF2": -2.331, "PBEsol": -2.366, "HSE06+D3(BJ)": -1.78}, {"member": "Na", "r²SCAN+rVV10": -0.418, "rev-vdW-DF2": -0.358, "PBEsol": -0.348, "HSE06+D3(BJ)": -0.51}, {"member": "Mg", "r²SCAN+rVV10": -0.551, "rev-vdW-DF2": -0.367, "PBEsol": -0.469, "HSE06+D3(BJ)": -0.62}, {"member": "Al", "r²SCAN+rVV10": -1.474, "rev-vdW-DF2": -1.242, "PBEsol": -1.405, "HSE06+D3(BJ)": -1.515}, {"member": "Si", "note": "Its own record lists a doubt.", "r²SCAN+rVV10": -2.247, "rev-vdW-DF2": -1.989, "PBEsol": -2.202, "HSE06+D3(BJ)": -2.31}, {"member": "P", "r²SCAN+rVV10": -1.298, "rev-vdW-DF2": -1.278, "PBEsol": -1.465, "HSE06+D3(BJ)": -1.46}, {"member": "S", "r²SCAN+rVV10": -2.26, "rev-vdW-DF2": -2.242, "PBEsol": -2.476, "HSE06+D3(BJ)": -2.368}, {"member": "Cl", "r²SCAN+rVV10": -1.504, "rev-vdW-DF2": -1.471, "PBEsol": -1.505, "HSE06+D3(BJ)": -1.397}, {"member": "Ti", "r²SCAN+rVV10": -1.529, "rev-vdW-DF2": -1.777, "PBEsol": -1.926, "HSE06+D3(BJ)": -1.774}, {"member": "V", "note": "Its own record lists a doubt.", "r²SCAN+rVV10": -1.207, "rev-vdW-DF2": -1.32, "PBEsol": -1.403, "HSE06+D3(BJ)": -1.318}, {"member": "Cr", "r²SCAN+rVV10": -0.697, "rev-vdW-DF2": -0.611, "PBEsol": -0.646, "HSE06+D3(BJ)": -0.782}, {"member": "Mn", "r²SCAN+rVV10": -0.977, "rev-vdW-DF2": -0.864, "PBEsol": -1.054, "HSE06+D3(BJ)": -0.883}, {"member": "Fe", "r²SCAN+rVV10": -1.708, "rev-vdW-DF2": -1.443, "PBEsol": -1.671, "HSE06+D3(BJ)": -1.441}, {"member": "Co", "r²SCAN+rVV10": -1.596, "rev-vdW-DF2": -1.316, "PBEsol": -1.555, "HSE06+D3(BJ)": -1.253}, {"member": "Ni", "note": "Its own record lists a doubt.", "r²SCAN+rVV10": -1.532, "rev-vdW-DF2": -1.804, "PBEsol": -2.093, "HSE06+D3(BJ)": -1.324}, {"member": "Cu", "r²SCAN+rVV10": -1.364, "rev-vdW-DF2": -1.046, "PBEsol": -1.227, "HSE06+D3(BJ)": -1.1}, {"member": "Zn", "note": "Its own record lists a doubt.", "r²SCAN+rVV10": -0.297, "rev-vdW-DF2": -0.164, "PBEsol": -0.193, "HSE06+D3(BJ)": -0.314}, {"member": "Ga", "note": "Its own record lists a doubt.", "r²SCAN+rVV10": -1.063, "rev-vdW-DF2": -0.851, "PBEsol": -0.98, "HSE06+D3(BJ)": -1.042}, {"member": "Ge", "note": "Its own record lists a doubt.", "r²SCAN+rVV10": -1.807, "rev-vdW-DF2": -1.564, "PBEsol": -1.725, "HSE06+D3(BJ)": -1.802}, {"member": "Y", "note": "Its own record lists a doubt.", "r²SCAN+rVV10": -1.827, "rev-vdW-DF2": -1.762, "PBEsol": -1.92, "HSE06+D3(BJ)": -1.952}, {"member": "Zr", "note": "Its own record lists a doubt.", "r²SCAN+rVV10": -1.865, "rev-vdW-DF2": -2.059, "PBEsol": -2.246, "HSE06+D3(BJ)": -2.176}, {"member": "Nb", "r²SCAN+rVV10": -1.66, "rev-vdW-DF2": -1.654, "PBEsol": -1.735, "HSE06+D3(BJ)": -1.821}, {"member": "Mo", "r²SCAN+rVV10": -0.637, "rev-vdW-DF2": -0.596, "PBEsol": -0.592, "HSE06+D3(BJ)": -0.843}, {"member": "Ru", "note": "Its own record lists a doubt.", "r²SCAN+rVV10": -1.332, "rev-vdW-DF2": -1.437, "PBEsol": -1.678, "HSE06+D3(BJ)": -1.296}, {"member": "Rh", "r²SCAN+rVV10": -1.516, "rev-vdW-DF2": -1.721, "PBEsol": -1.972, "HSE06+D3(BJ)": -1.468}, {"member": "Ag", "r²SCAN+rVV10": -0.753, "rev-vdW-DF2": -0.57, "PBEsol": -0.629, "HSE06+D3(BJ)": -0.703}, {"member": "In", "note": "Its own record lists a doubt.", "r²SCAN+rVV10": -0.89, "rev-vdW-DF2": -0.71, "PBEsol": -0.767, "HSE06+D3(BJ)": -0.923}, {"member": "Sn", "note": "Its own record lists a doubt.", "r²SCAN+rVV10": -1.517, "rev-vdW-DF2": -1.298, "PBEsol": -1.396, "HSE06+D3(BJ)": -1.568}, {"member": "Sb", "note": "Its own record lists a doubt.", "r²SCAN+rVV10": -0.679, "rev-vdW-DF2": -0.689, "PBEsol": -0.763}, {"member": "Hf", "note": "Its own record lists a doubt.", "r²SCAN+rVV10": -2.151, "rev-vdW-DF2": -1.918, "PBEsol": -2.196, "HSE06+D3(BJ)": -2.053}, {"member": "Ta", "note": "Its own record lists a doubt.", "r²SCAN+rVV10": -1.94, "rev-vdW-DF2": -1.903, "PBEsol": -2.206, "HSE06+D3(BJ)": -2.092}, {"member": "W", "note": "Its own record lists a doubt.", "r²SCAN+rVV10": -1.375, "rev-vdW-DF2": -1.672, "PBEsol": -1.648, "HSE06+D3(BJ)": -1.697}, {"member": "Re", "note": "Its own record lists a doubt.", "r²SCAN+rVV10": -1.144, "rev-vdW-DF2": -0.953, "PBEsol": -1.241, "HSE06+D3(BJ)": -1.051}, {"member": "Os", "note": "Its own record lists a doubt.", "r²SCAN+rVV10": -1.901, "rev-vdW-DF2": -1.595, "PBEsol": -2.005, "HSE06+D3(BJ)": -1.841}, {"member": "Ir", "note": "Its own record lists a doubt.", "r²SCAN+rVV10": -2.081, "rev-vdW-DF2": -2.182, "PBEsol": -2.415, "HSE06+D3(BJ)": -2.062}, {"member": "Pt", "r²SCAN+rVV10": -2.715, "rev-vdW-DF2": -2.654, "PBEsol": -2.886, "HSE06+D3(BJ)": -2.588}, {"member": "Au", "r²SCAN+rVV10": -1.343, "rev-vdW-DF2": -1.077, "PBEsol": -1.176, "HSE06+D3(BJ)": -1.156}, {"member": "Pb", "note": "Its own record lists a doubt.", "r²SCAN+rVV10": -1.296, "rev-vdW-DF2": -1.127, "PBEsol": -1.185, "HSE06+D3(BJ)": -1.42}, {"member": "Bi", "note": "Its own record lists a doubt.", "r²SCAN+rVV10": -0.406, "rev-vdW-DF2": -0.526, "PBEsol": -0.538, "HSE06+D3(BJ)": -0.689}], "agreement": {"margin": 0.02, "all methods": {"on_each_member's_sign": {"agree": 44, "disagree": 0}, "on_each_pair's_order": {"agree": 796, "disagree": 123, "too_close_to_tell": 27}}, "rev-vdW-DF2 against r²SCAN+rVV10": {"on_each_member's_sign": {"agree": 44, "disagree": 0}, "on_each_pair's_order": {"agree": 849, "disagree": 70, "too_close_to_tell": 27}, "mean_difference": 0.0477, "mean_absolute_difference_as_percent_of_the_mean_size": 11.3, "mean_absolute_difference_in_changes_between_members_as_percent_of_their_mean_size": 28.7}, "PBEsol against r²SCAN+rVV10": {"on_each_member's_sign": {"agree": 44, "disagree": 0}, "on_each_pair's_order": {"agree": 854, "disagree": 61, "too_close_to_tell": 31}, "mean_difference": -0.112, "mean_absolute_difference_as_percent_of_the_mean_size": 12.4, "mean_absolute_difference_in_changes_between_members_as_percent_of_their_mean_size": 31.7}, "HSE06+D3(BJ) against r²SCAN+rVV10": {"on_each_member's_sign": {"agree": 42, "disagree": 0}, "on_each_pair's_order": {"agree": 772, "disagree": 64, "too_close_to_tell": 25}, "mean_difference": -0.00881, "mean_absolute_difference_as_percent_of_the_mean_size": 8.7, "mean_absolute_difference_in_changes_between_members_as_percent_of_their_mean_size": 25.2}}}]}